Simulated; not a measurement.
{"formula": "NaAmSe2", "space_group": "R-3m", "property": "band gap", "method": {"name": "HSE06, without phonons or spin–orbit coupling", "program": "our DFT code", "known_error": "We have no test on such magnets, and in our tests on four magnetic dioxides of actinides HSE06 missed the measured gap by 0.3 eV on average."}, "notes": ["The least direct gap is taken within one spin.", "With americium this gap may depend on the code: in our one test, of its diiodide, VASP's was 0.4 eV narrower than our DFT code's.", "HSE06's band edges were sought on its k-mesh, at points where the ground state's bands lie at or near their edges, and where its own levels pointed to a narrower gap. So a place that symmetry doesn't fix is usually taken from those bands, and is only rough.", "HSE06 with spin–orbit coupling isn't set up here for magnets.", "Spin–orbit coupling, which is left out, splits a partly filled f shell, and may change this gap markedly.", "Coordinates of k are in the reciprocal axes of the conventional cell.", "The remaining notes are on the crystal's structure and ground state.", "Nearly all the compounds of Am from which the hull is built are copies of like elements' compounds, so a missing competing phase is likelier than usual.", "A partly filled 5f shell has several states in r²SCAN, and a calculation can end in one that is up to 0.1 eV per atom above the lowest, with another gap and another ranking of the magnetic orders. In our tests against measurement, r²SCAN bound trivalent americium too weakly, by about 0.8 eV for each Am atom, and tetravalent by 0.4. So it can make americium divalent where it really isn't.", "The ground state's moments on americium are the spins alone, without the orbital moments that spin–orbit coupling brings. In trivalent americium, the usual kind, the orbital moment cancels the spin, so americium may really have no moment.", "r²SCAN puts the filled 5f levels of americium too high and the empty ones too low, which can close a gap, and then makes its magnetic order unreliable.", "r²SCAN+rVV10 can give a metal moments that are too large, or that the real one lacks, and can choose the wrong order."], "structure": {"cell": {"a": 4.238, "c": 20.202}, "sites": [["Na", "3a", 0, 0, 0], ["Am", "3b", 0, 0, 0.5], ["Se", "6c", 0, 0, 0.245]], "relaxed_in": "r²SCAN+rVV10", "starting_structure": "a guess, made by putting other elements into another crystal's structure, with its cell estimated from like compounds, by learned potentials and a fit to DFT's volumes"}, "values": {"band_gap_eV": 0.94, "gap_type": "indirect", "valence_top_at": "Γ", "conduction_bottom_at": "near k = (0.43, 0.14, 0.5)", "least_direct_gap_eV": 1.68, "least_direct_gap_at": "zone-boundary point k = (0, 0, 1.5)", "band_gap_with_spin_orbit_eV": null}, "ground_state": {"method": "r²SCAN+rVV10", "program": "our DFT code", "energy_above_hull_meV_per_atom": 0, "band_gap_eV": 0.0, "band_gap_with_spin_orbit_eV": 0.0, "magnetic_order": "ferromagnetic"}, "notes_on_the_results": {"notes": ["Both edges belong to the majority spin.", "The structure was relaxed as a metal's, since r²SCAN+rVV10 leaves it no gap."]}, "run_times": {"this_property": ["Our DFT code, HSE06 single point with band energies, 2 runs (4 atoms, 196 k-points, bands at 6 k-points, spin-polarised): 1.7 to 2.2 min each on 16 vCPUs (AMD EPYC).", "Our DFT code, PBEsol+U single point, 2 runs (4 atoms, 36 k-points, spin-polarised): 4 to 5 s each on 4 vCPUs.", "Our DFT code, PBEsol+U search for the lowest filling of the orbitals (4 atoms, 36 k-points, spin-polarised, light settings): 13 s on 4 vCPUs (Intel Xeon).", "Together these used 64 vCPU-minutes."]}}